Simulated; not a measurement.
{"formula": "Na2Mg(CO3)2", "space_group": "R-3", "property": "the elastic constants, and the bulk, shear and Young's moduli, in a hybrid", "method": {"name": "small strains in a hybrid, starting from the crystal as relaxed in r²SCANh", "program": "dft", "run_in": "r²SCANh", "as_run": ["The DFT code strained the relaxed crystal in r²SCANh. Its stresses are corrected for a coarse k-mesh by runs of r²SCAN."], "by_quantity": ["bulk modulus: r²SCANh, Hill's mean"], "in_general": "The crystal is strained slightly along each independent direction, in the hybrid that relaxed it and its own magnetic order. Each cell's atoms are relaxed on a coarse k-mesh, and r²SCAN's change of stress on a fine one corrects for that, except in a magnetic or correlated insulator, or where a strain nearly closes r²SCAN's gap. The moduli are Hill's means at 0 K. The DFT code relaxes the crystal and each strained cell's atoms, and gives the stresses. Our own scripts combine them and fit the constants."}, "notes": ["The DFT code strained the relaxed crystal in r²SCANh. Its stresses are corrected for a coarse k-mesh by runs of r²SCAN."], "caution": "Some of these results are doubtful; see the notes after them.", "values": {"bulk_modulus_in_GPa": 77, "shear_modulus_in_GPa": 42, "Young's_modulus_in_GPa": 107}, "structure": {"cell": {"a": 4.915, "c": 16.234}, "sites": [["Na", "6c", 0, 0, 0.1979], ["Mg", "3a", 0, 0, 0], ["C", "6c", 0, 0, 0.4096], ["O", "18f", 0.0435, 0.4511, 0.2557]], "relaxed_in": "r²SCANh", "starting_structure": "a measured one from the Crystallography Open Database"}, "notes_on_the_results": {"notes": ["Elastic constants in GPa (atoms relaxed under strains of about 1%, x along a and y in the plane of a and b): C₁₁ = 189, C₁₂ = 49.4, C₁₃ = 34.4, C₃₃ = 109, C₄₄ = 25.8, C₁₄ = −13.0, C₁₅ = 6.1.", "A polycrystal, by Hill's mean: bulk modulus 77.2 GPa, shear modulus 42.2 GPa, Young's modulus 107 GPa, Poisson's ratio 0.27. The crystal is so anisotropic that the mean is only a rough guide, since Reuss's and Voigt's bounds put the shear modulus between 35.6 and 48.8 GPa.", "Held at r²SCANh's lattice and not its own, and with its atoms relaxed, r²SCAN gives a bulk modulus of 79.3 GPa and a shear modulus of 42.2 GPa."]}, "run_times": {"this_calculation": ["r²SCAN relaxation in a fixed cell for the elastic constants, 5 runs (11 atoms, 196 k-points): from 5 s (5 steps) to 46 s (6 steps) on 16 vCPUs, summing to 82 s.", "r²SCANh relaxation in a fixed cell for the elastic constants, 4 runs (11 atoms, 25 k-points): from 6 s to 8 s (both of those: 4 steps) on 16 vCPUs (AMD EPYC), summing to 29 s.", "r²SCAN single point for the elastic constants, 8 runs (11 atoms): from 3 s (25 k-points) to 12 s (196 k-points) on 4 vCPUs, summing to 63 s.", "Together these used 34 vCPU-minutes."]}}